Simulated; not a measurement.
{"formula": "Sc3InS6", "space_group": "R3", "property": "band gap under pressure", "method": {"name": "r²SCAN, from cells of slightly less and more volume with the shape and atoms relaxed, at 0 K", "program": "dft", "known_error": "In our tests of r²SCAN on nine mostly stiff crystals without moments, the gap's dE/d ln V was on average 1.0 eV from the measured one and its dE/dP 7 meV per GPa, though a soft crystal's error per GPa can be many times that."}, "notes": ["The remaining notes are on the crystal's structure and ground state.", "The gap in r²SCAN is typically 20 to 30% too narrow, by our tests."], "caution": "Some of these results are doubtful; see the notes after them.", "structure": {"cell": {"a": 6.495, "c": 17.626}, "sites": [["Sc", "3a", 0, 0, 0], ["Sc", "3a", 0, 0, 0.1958], ["Sc", "3a", 0, 0, 0.5049], ["In", "3a", 0, 0, 0.7017], ["S", "9b", 0.0015, 0.69, 0.5972], ["S", "9b", 0.0107, 0.3102, 0.0975]], "relaxed_in": "r²SCAN", "starting_structure": "a calculated one from the Alexandria database"}, "values": {"gap_slope_with_pressure_meV_per_GPa": -5.2, "gap_slope_with_log_volume_eV": 0.45, "least_direct_gap_slope_with_log_volume_eV": -0.67, "hydrostatic_bulk_modulus_GPa": 86.2}, "ground_state": {"method": "r²SCAN", "program": "dft", "energy_above_hull_meV_per_atom": 45, "band_gap_eV": 1.79, "magnetic_order": "none"}, "notes_on_the_results": {"notes": ["With 2% less and more volume (steps of 0.02 in ln V), and the shape and atoms relaxed, the pressure changes by +1.80 and −1.65 GPa, which is a bulk modulus of 86.2 GPa. Each 1% of volume changes a by 0.33% and c by 0.35%.", "The r²SCAN gap changes by −12 meV when squeezed and by +6 meV when stretched, so dE/d ln V is 0.45 eV and dE/dP is −5.2 meV per GPa. The two sides differ, so that slope is rough.", "The least direct gap changes by +11 meV when squeezed and by −16 meV when stretched, so its dE/d ln V is −0.67 eV and its dE/dP is 7.8 meV per GPa.", "A slope of under 1 eV in the volume is within the method's error, so even its sign is unsure."]}, "run_times": {"this_property": ["r²SCAN relaxation in a fixed cell, 5 runs (10 atoms, 6×6×6 k-mesh): from 7 s (2 steps) to 14 s (5 steps) on 16 vCPUs (AMD EPYC), summing to 57 s.", "r²SCAN single point with band energies, 3 runs (10 atoms, bands at 38 k-points): from 14 s to 18 s (both of those: 50 k-points) on 4 vCPUs (AMD EPYC), summing to 50 s.", "Together these used 19 vCPU-minutes."]}}